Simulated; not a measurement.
{"formula": "LaC6N9", "space_group": "Cmcm", "property": "vacancy", "of": {"defect": "La vacancy", "charge": 0}, "method": {"name": "r²SCAN supercell, relaxed in a fixed cell", "program": "dft", "known_error": "In 25 pure metals the vacancy's energy was 0.3 eV from the measured one on average and up to 1.1 eV off, and five vacancies other than O's in compounds with a gap were 0.2 to 1.1 eV too low; no alloy or metallic compound was checked, and of magnetic compounds only two oxides, whose O vacancies were 0.3 and 0.9 eV too high."}, "notes": ["Only the neutral defect was calculated, though in a crystal with a gap a charged one may cost less.", "The remaining notes are on the crystal's structure and ground state.", "The gap in r²SCAN is typically 20 to 30% too narrow, by our tests."], "values": {"formation_energy_with_its_atom_put_in_its_element_eV": null, "element_as": null, "change_of_net_moment_muB": null}, "structure": {"cell": {"a": 7.965, "b": 11.714, "c": 10.372}, "sites": [["La", "4c", 0, 0.2131, 0.25], ["C", "8g", 0.1408, 0.9137, 0.25], ["C", "16h", 0.1418, 0.3556, 0.5497], ["N", "4c", 0, 0.9696, 0.25], ["N", "8f", 0, 0.3412, 0.0098], ["N", "8g", 0.2284, 0.3692, 0.25], ["N", "16h", 0.225, 0.1349, 0.0949]], "relaxed_in": "r²SCAN", "starting_structure": "a calculated one from the Materials Project"}, "ground_state": {"method": "r²SCAN", "program": "dft", "energy_above_hull_meV_per_atom": 279, "magnetic_order": "none"}, "notes_on_the_results": {"notes": ["Its energy isn't settled. Of the 62 atoms over 5.5 Å away, it moves 2 by more than the 0.5 Å that is allowed. The largest such move is C's 0.96 Å, so the supercell may be too small for it, or the crystal unstable. In a supercell of 96 atoms that repeats every 10.4 Å, the calculation gave 15.00 eV for the vacancy, against double hcp La (space group P6_3/mmc). The cell's net moment changed by 1.00 μB. A lone vacancy's energy in this crystal may be very different, so nothing here counts as a value. A learned potential (PET-OMat) gave DFT its first guess. Eight further starting structures for DFT had a new bond between two of the vacancy's anions, or one anion moved into the empty site. One of the first kind gave the lowest form."]}, "run_times": {"this_property": ["The learned potential PET-OMat, relaxations of a supercell with a vacancy (95 atoms, 1 defect position): 3.9 min on 16 vCPUs (Intel Xeon).", "r²SCAN relaxation in a fixed cell, 21 runs (6 k-points): from 36 s (95 atoms, 6 steps) to 5.0 min (95 atoms, spin-polarised, 28 steps) on 16 vCPUs, summing to 33 min.", "r²SCAN single point, 26 runs (95 atoms, spin-polarised): from 29 s (6 k-points) to 81 s (16 k-points) on 16 vCPUs (AMD EPYC), summing to 19 min.", "r²SCAN single point, 2 runs (32 atoms): 11 s (18 k-points) and 18 s (48 k-points) on 4 vCPUs (AMD EPYC).", "Together these used 15 vCPU-hours.", "Its runs, timed or not, include those on the perfect crystal, but not any shared ones behind its element's energy."]}}